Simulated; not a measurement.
{"formula": "Cu3Au2Si", "space_group": "Cm", "property": "plasma frequency and Fermi velocity", "method": {"name": "r²SCAN", "program": "The DFT code and BoltzTraP2 26.3.1", "known_error": "In our tests on 28 metals, its plasma frequencies missed the measured ones by 13% in the median and were mostly too high, most of all in the magnets Fe and FeSn, at 1.7 and 2.6 times the measured."}, "notes": ["BoltzTraP2 interpolated the bands from 642 irreducible k-points. The sums over the Fermi surface are at 300 K, without spin–orbit coupling. The plasma frequency is Drude's, unscreened. All electrons are taken to have one mean free path λ, which isn't calculated. Correlations that make electrons heavier are left out."], "caution": "The crystal's structure or ground state is in some doubt; see the notes after the results.", "structure": {"cell": {"a": 8.694, "b": 3.743, "c": 5.74, "beta": 115.34}, "sites": [["Cu", "2a", 0, 0, 0], ["Cu", "2a", 0.0383, 0, 0.4626], ["Cu", "2a", 0.3605, 0, 0.154], ["Au", "2a", 0.6512, 0, 0.8306], ["Au", "2a", 0.7212, 0, 0.3599], ["Si", "2a", 0.3405, 0, 0.703]], "relaxed_in": "r²SCAN", "starting_structure": "a calculated one from the Alexandria database"}, "values": {"plasma_frequency_eV": 6.49, "rms_fermi_velocity_1e5_m_per_s": 9.01, "resistivity_times_mean_free_path_1e-16_ohm_m2": 11.0, "lowest_plasma_frequency_eV": 5.85, "highest_plasma_frequency_eV": 7.11, "resistivity_times_mean_free_path_along_best_axis_1e-16_ohm_m2": 9.53, "resistivity_times_mean_free_path_along_worst_axis_1e-16_ohm_m2": 13.1}, "ground_state": {"method": "r²SCAN", "program": "dft", "energy_above_hull_meV_per_atom": 92, "magnetic_order": "none"}, "notes_on_the_results": {"notes": ["The plasma frequency is 7.11 eV at 10° from c, 6.47 along b and 5.85 at 10° from the normal to the bc plane, with a root mean square of 6.49. On their own k-mesh, these sums have 0.28 states per eV and atom at the Fermi level.", "The resistivity times λ is 9.53 × 10⁻¹⁶ Ω m² at 2° from c, 11.0 along b and 13.1 at 2° from the normal to the bc plane, with a harmonic mean of 11.0.", "The remaining notes are on the crystal's structure and ground state.", "The crystal's relaxation moved far from the starting structure."]}, "run_times": {"this_property": ["r²SCAN single point with band energies (6 atoms, 525 k-points, bands at 239 k-points): 37 s on 4 vCPUs (Intel Xeon).", "r²SCAN single point with band energies, 2 runs (6 atoms, 525 k-points): 14 s (bands at 642 k-points) and 47 s (bands at 320 k-points) on 16 vCPUs (Intel Xeon).", "BoltzTraP2, band interpolation and Boltzmann transport, 2 runs (6 atoms, 4 bands): 11 s (642 irreducible k-points) and 12 s (239 irreducible k-points) on 4 vCPUs (AMD EPYC).", "Together these used 20 vCPU-minutes."]}}